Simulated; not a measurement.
{"formula": "US2O9", "space_group": "P-1", "property": "electronic permittivity and Born charges", "method": {"name": "HSE06 perturbation theory, with the ions held, on the structure from r²SCAN", "program": "dft", "known_error": "In our tests of HSE06 on 19 crystals without moments, the electronic permittivity was typically 2% from the measured one, and at worst 35% too low, but no tested crystal had Pa or a heavier actinide."}, "notes": ["The indices and the reflectance, at normal incidence, hold well below the gap and above the vibrations, and the polarisability is by Clausius and Mossotti's relation. A single permittivity is a mean over directions, and the single index and the reflectance follow from the mean electronic permittivity. The principal indices are listed lowest first, and the birefringence is their spread.", "Tensors have x along a and y in the plane of a and b, and a Born tensor is that of the atom at its site's listed position, with a row for each direction of the field. An element's sites are numbered in the structure's order.", "The structure's stability wasn't tested in HSE06.", "The values leave out spin–orbit coupling.", "The remaining notes are on the crystal's structure and ground state.", "Where empty 5f levels set the gap, that in r²SCAN can be far narrower than a hybrid functional's, and we haven't tested it against measurement.", "With spin–orbit coupling a gap in r²SCAN is usually too narrow, so it needn't be nearer the real one than the gap without."], "values": {"electronic_permittivity": 2.62, "refractive_index": 1.62, "principal_refractive_indices": [1.59, 1.623, 1.639], "birefringence": 0.049, "reflectance_below_the_gap": 0.056, "electronic_polarisability_Å3_per_formula_unit": 14.4, "electronic_permittivity_tensor": [[2.62, -0.05, 0.01], [-0.05, 2.56, -0.03], [0.01, -0.03, 2.67]], "born_charges_e": [{"site": "U", "mean": 5.22, "tensor": [[5.17, -0.27, 0.07], [-0.22, 5.01, -0.1], [0.01, -0.13, 5.49]]}, {"site": "S1", "mean": 4.18, "tensor": [[4.12, 0.16, -0.1], [0.4, 4.12, -0.73], [-0.01, 0.42, 4.31]]}, {"site": "S2", "mean": 3.79, "tensor": [[4.1, -0.53, -0.1], [-0.77, 3.27, 0.38], [-0.12, -0.62, 4.0]]}, {"site": "O1", "mean": -1.66, "tensor": [[-1.26, -0.04, -0.86], [0.04, -0.99, 0.19], [-1.06, -0.03, -2.73]]}, {"site": "O2", "mean": -1.1, "tensor": [[-1.38, -0.03, 0.76], [0.08, -0.58, -0.08], [0.8, -0.01, -1.33]]}, {"site": "O3", "mean": -1.67, "tensor": [[-0.93, 0.44, -0.2], [0.31, -2.96, 0.71], [-0.17, 0.47, -1.13]]}, {"site": "O4", "mean": -1.68, "tensor": [[-1.97, -1.24, -0.19], [-1.11, -2.12, -0.1], [-0.15, -0.19, -0.95]]}, {"site": "O5", "mean": -1.64, "tensor": [[-2.27, -0.02, 1.03], [0.1, -0.98, -0.06], [1.19, -0.01, -1.65]]}, {"site": "O6", "mean": -1.62, "tensor": [[-1.3, 0.07, -0.85], [0.12, -0.92, 0.08], [-1.05, 0.07, -2.65]]}, {"site": "O7", "mean": -1.07, "tensor": [[-0.98, -0.14, -0.13], [-0.04, -1.15, -0.38], [-0.04, -0.18, -1.09]]}, {"site": "O8", "mean": -1.65, "tensor": [[-1.86, 1.45, -0.19], [1.04, -2.15, 0.1], [-0.18, 0.25, -0.94]]}, {"site": "O9", "mean": -1.1, "tensor": [[-1.43, 0.12, 0.78], [0.04, -0.54, -0.01], [0.78, -0.05, -1.32]]}]}, "structure": {"cell": {"a": 6.549, "b": 6.877, "c": 8.052, "alpha": 87.43, "beta": 78.79, "gamma": 75.14}, "sites": [["U", "2i", 0.2051, 0.1984, 0.2524], ["S", "2i", 0.0179, 0.7491, 0.1499], ["S", "2i", 0.3928, 0.259, 0.6448], ["O", "2i", 0.0208, 0.2873, 0.0157], ["O", "2i", 0.0312, 0.7942, 0.5998], ["O", "2i", 0.0992, 0.5651, 0.2374], ["O", "2i", 0.1429, 0.8951, 0.1457], ["O", "2i", 0.2083, 0.1381, 0.7381], ["O", "2i", 0.3323, 0.3173, 0.4812], ["O", "2i", 0.3826, 0.4198, 0.7528], ["O", "2i", 0.4157, 0.908, 0.3739], ["O", "2i", 0.4416, 0.1927, 0.1057]], "relaxed_in": "r²SCAN", "starting_structure": "a calculated one from the Materials Project"}, "ground_state": {"method": "r²SCAN", "program": "dft", "energy_above_hull_meV_per_atom": 0, "magnetic_order": "none"}, "run_times": {"this_property": ["HSE06 single point (24 atoms, 18 k-points): 2.3 min on 16 vCPUs (Intel Xeon).", "HSE06 DFPT permittivity and Born charges with their ground state (24 atoms, 18 k-points): 7.8 min on 32 vCPUs (Intel Xeon).", "Together these used 4.8 vCPU-hours."]}}